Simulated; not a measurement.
{"formula": "Zr4SnC2S", "space_group": "P-6m2", "property": "Bader charges", "method": {"name": "r²SCAN, with Bader's analysis of the density", "program": "our DFT code", "known_error": "In our tests on over 100 crystals, our DFT code's and VASP's mean charges of an element differed by 0.01 e in the median, and by about 0.3 e at most, in perchlorates, where our DFT code's match a calculation with all the electrons."}, "notes": ["Sites are numbered by element in the order of the structure's list, and are given only where an element's atoms differ by 0.05 e or more.", "A Bader charge is not an oxidation state: in a salt it's usually smaller, and in an alloy it also counts how the atoms share the space.", "Our own script averages the atoms' charges, and gives any maximum of the density on a bond between two like atoms of a non-metal or metalloid to those atoms.", "Electrons between the atoms, as in an electride, count as an atom's unless the density has a maximum there.", "The values leave out spin–orbit coupling."], "values": {"mean_charges_e": {"Zr": 1.71, "Sn": -1.0, "C": -2.21, "S": -1.41}, "charges_of_unlike_sites_e": {"Zr1": 1.81, "Zr2": 1.61}, "mean_basin_volumes_Å3": {"Zr": 13.5, "Sn": 29.3, "C": 15.1, "S": 21.1}}, "structure": {"cell": {"a": 3.397, "c": 13.447}, "sites": [["Zr", "2g", 0, 0, 0.3645], ["Zr", "2h", "1/3", "2/3", 0.1798], ["Sn", "1a", 0, 0, 0], ["C", "2i", "2/3", "1/3", 0.2716], ["S", "1d", "1/3", "2/3", 0.5]], "relaxed_in": "r²SCAN", "starting_structure": "a calculated one from the Open Quantum Materials Database"}, "ground_state": {"method": "r²SCAN", "program": "our DFT code", "energy_above_hull_meV_per_atom": 0, "magnetic_order": "none"}, "run_times": {"this_property": ["Our DFT code, r²SCAN single point with Bader charges (8 atoms, 900 k-points): 24 s on 4 vCPUs (AMD EPYC)."]}}